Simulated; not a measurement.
{"formula": "TlCuAlF6", "space_group": "C2", "property": "magnetic ground state among collinear orders", "method": {"name": "r²SCAN+U (U = 3 eV on Cu)", "program": "dft", "known_error": "It can choose the wrong order, or give one to a crystal that really has none, and on three antiferromagnets of divalent Cu in our tests, r²SCAN with a U made the strongest coupling 1.3 to 1.9 times the measured one. Its competing phases and elements may have used any of our builds. Put on one zero, their energies agreed within 0.13 meV per atom in nine of ten, but about one magnetic run in fifty ended in another state."}, "notes": ["The moments are spins alone, and a site's is that within a sphere whose radius is about 0.4 of its atom's shortest bond.", "A label such as F2 counts that element's sites, in the structure's order.", "The values with spin–orbit coupling rest on a further run, with no atom moved and the spins started along c. All the others leave it out.", "In our tests on five chlorides and bromides, the gap in r²SCAN with a U was up to 1.5 eV too narrow. We have tested no fluoride, whose gap may be several eV too narrow.", "Where Cu is beyond divalent, the gap and the moments can be false: r²SCAN with a U gave both to LaCuO₃, whose films are paramagnetic metals (Wang et al., arXiv:2504.07369, 2025).", "With a U, an order of the d orbitals can distort a crystal far more than it really does."], "caution": "Some of these results are doubtful; see the notes after them.", "structure": {"cell": {"a": 5.095, "b": 9.027, "c": 6.055, "beta": 90.45}, "sites": [["Tl", "2a", 0, 0, 0], ["Cu", "2b", 0, 0.331, 0.5], ["Al", "2b", 0, 0.6661, 0.5], ["F", "4c", 0.135, 0.521, 0.3332], ["F", "4c", 0.18, 0.8081, 0.3393], ["F", "4c", 0.2218, 0.1845, 0.3155]], "relaxed_in": "r²SCAN+U (U = 3 eV on Cu)", "starting_structure": "a calculated one from the Alexandria database"}, "values": {"magnetic_order": "ferromagnetic", "kind_of_order_is_decided_in_this_method": false, "net_moment_μB_per_formula_unit": 1.0, "magnetisation_T": 0.084, "site_moments_μB": {"Cu": 0.81, "F2": 0.05}, "with_spin_orbit": {"sizes_of_spin_moments_μB": {"Cu": 0.81}, "net_spin_moment_μB_per_formula_unit": 1.0}, "without_it_on_the_same_k_points": {"sizes_of_spin_moments_μB": {"Cu": 0.82}, "net_spin_moment_μB_per_formula_unit": 1.0}}, "ground_state": {"method": "r²SCAN+U", "program": "dft", "energy_above_hull_meV_per_atom": 35}, "notes_on_the_results": {"notes": ["The lowest orders that were compared lie within 1 meV per magnetic atom of each other, so in this method the crystal would order only below about 10 K, if at all, unless other pairs of spins couple more strongly.", "The crystal's relaxation began in space group P312 with 9 atoms in the primitive cell, and didn't keep that symmetry.", "The magnetic order is undecided, since the lowest states are too close to rank with confidence. One of them has opposed spins and no net moment, and the values are for another.", "This is the lowest state found from seven collinear starts. With the full k-points, and relaxed only where that promised a gain, the best other state, in which the share of Cu–Cu pairs that are opposed is none at 5.10 Å, none at 5.18 Å and all at 6.05 Å, lies within 0.1 meV per Cu of it.", "The electrons with a U may settle in several states, and this is the lowest that a search found in this cell. The orbitals with a U have less symmetry than the starting structure, and the atoms were free to follow. A run that starts from free atoms' orbitals, with high parallel spins, ends instead in a metal. That lies 63 meV per atom above the lowest state that a search of the orbitals finds, with both on a starting guess that a learned potential had relaxed and DFT hadn't."]}}